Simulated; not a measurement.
{"formula": "Sc3Pd2Al3Si", "space_group": "P-62m", "property": "electric field gradients and quadrupole couplings", "method": {"name": "r²SCAN", "program": "our DFT code", "known_error": "In our tests on 74 crystals, 83 quadrupole couplings of various elements lay typically 10% from the measured ones, and within 25% four times in five, though small ones can be far off."}, "notes": ["The gradients are for atoms at rest. Vzz is the tensor's principal value of largest size. A coupling is the size of eQVzz/h, for the isotope's tabulated quadrupole moment Q (Stone, IAEA, INDC(NDS)-0833, 2021).", "The gradient at Pd is what is left of large parts that cancel. In our repeats of gradients over 0.3 × 10²¹ V/m² that passed our other checks, our DFT code's and VASP's sizes differed by over a quarter at 3 of 36 sites of Pd and 12 of 55 of Pt."], "caution": "Some of these results are doubtful; see the notes after them.", "values": {"sites": {"Sc": {"Vzz_1e21_V_per_m2": 2.13, "asymmetry": 0.64, "isotope": "45Sc", "quadrupole_coupling_size_MHz": 11.3, "highest_NQR_line_MHz": 2.32}, "Pd": {"Vzz_1e21_V_per_m2": 9.82, "asymmetry": 0.0, "isotope": "105Pd", "quadrupole_coupling_size_MHz": 157, "highest_NQR_line_MHz": 47.0}, "Al": {"Vzz_1e21_V_per_m2": -2.49, "asymmetry": 0.67, "Vzz_axis": "at right angles to c", "isotope": "27Al", "quadrupole_coupling_size_MHz": 8.83, "highest_NQR_line_MHz": 2.47}, "Si": {"Vzz_1e21_V_per_m2": 0.73, "asymmetry": 0.0}}}, "structure": {"cell": {"a": 7.105, "c": 3.606}, "sites": [["Sc", "3f", 0.3954, 0, 0], ["Pd", "2d", "1/3", "2/3", 0.5], ["Al", "3g", 0.7378, 0, 0.5], ["Si", "1a", 0, 0, 0]], "relaxed_in": "r²SCAN", "starting_structure": "a calculated one from the Open Quantum Materials Database"}, "ground_state": {"method": "r²SCAN", "program": "our DFT code", "energy_above_hull_meV_per_atom": 112, "magnetic_order": "none"}, "notes_on_the_results": {"notes": ["By Löwdin's projections, Al's p orbital along the axis of Vzz holds 0.97 electrons, and the two across it 0.71 each on average. These counts move charge from anions to cations, so they compare only between sites with like neighbours, and to about 0.03 electron. In our tests such counts followed large changes of a gradient, but not always those of about 10%.", "At Sc, Pd and Si, a coarser mesh of k-points may change the gradient by up to a quarter, or by 0.04 × 10²¹ V/m² where it is small."]}, "run_times": {"this_property": ["Our DFT code, r²SCAN single point with electric field gradients (9 atoms, 3,312 k-points): 24 s on 16 vCPUs (Intel Xeon).", "Our DFT code, r²SCAN single point with electric field gradients (9 atoms, 1,458 k-points): 61 s on 4 vCPUs (Intel Xeon).", "Our DFT code, r²SCAN single point (9 atoms, 686 k-points): 33 s on 4 vCPUs (Intel Xeon).", "Together these used 13 vCPU-minutes."]}}